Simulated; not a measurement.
{"what": "the Si 2p and O 1s XPS lines at a defect", "defect": "a vacancy of O", "place": "4.4 Å into the amorphous SiO₂ from interface 1, the Ga face, (0001), of GaN under SiO₂", "stack": "SiO₂ on the polar faces of GaN", "series": ["XPS lines: the O vacancy in a stack of SiO₂ on the polar faces of GaN, by its depth at interface 1, the Ga face, (0001), of GaN under SiO₂"], "model": "The clean cell has 266 atoms and is 11.5 × 11.5 Å in the plane. It repeats 12 Å of GaN and 13 Å of amorphous SiO₂, with no vacuum. In the plane the GaN has r²SCAN's lattice constant (a = 3.184 Å). The film is one small, fully bonded network of about 2.3 g/cm³, which stands in for the glass. Interface 1 has 12 Ga–O bonds to the film. Interface 2 has seven N–Si and four N–Ga bonds to the film, with four Ga atoms in the film beside it. Both faces' bonding was chosen by counting electrons, to fill every bond and to offset the crystal's polarisation. The cell has one threefold Ga atom and three threefold O atoms. The cell is one of 48 networks that were annealed by switching bonds under a model of springs, with six H atoms on chosen sorts of site. The learned potential PET-MAD relaxed the lowest, and r²SCAN chose among eight for a low energy, a clean gap, a small field in the channel and a usual density. The cell was aged until 47 anneals and pushes with PET-MAD proposed nothing that r²SCAN put 0.01 eV lower. r²SCAN then relaxed its atoms and its period. A real interface has many local structures, and this is only one.", "method": "XPS binding energies by ΔSCF in VASP 6.6.1, with plane waves to 420 eV and PAW potentials, in the screened hybrid HSE06, the meta-GGA r²SCAN and the GGA PBEsol, each self-consistent. A binding energy is the total energy with one core electron taken from one atom, less the ground state's, with the atoms held. The valence electrons relax about the hole. The hole is spherical and has no spin, and the other core electrons are frozen, so there are no multiplets, spin–orbit splittings, satellites or widths. The structures were relaxed beforehand in our DFT code's HSE06. The runs have the one k-point (¼, ¼, ¼). The electron leaves the cell, and the hole's periodic images are removed by this study's own solution of Komsa and Pasquarello's model, with the layers' calculated optical permittivities. That leaves a lone hole at its nearest interface, with the thick layer on each side going on for ever, and with any layer of under 8.5 Å between them as it is. No layer has free carriers. The defect has the lowest form that a search found near its site, from starts that were built by rule or proposed by learned potentials. It's named as it was built, and its bonds show what it became. Only a few of the added and near atoms have a hole. Most near ones were picked for a bond to an added atom or for the largest change of their potential in our DFT code, so they aren't typical. Each charge has the spin that a search for lower electronic states found in our DFT code, and keeps it with the hole. Of the charges that stayed at the defect, those given are up to three that HSE06 has lowest as the Fermi level crosses the gap of GaN, with the one at its top, and the neutral one of a bare O vacancy. None under −4 was tried, and those over +4 only for some impurities and added protons. The defect's own images are removed by that model too, with static permittivities, and its cell is lined up with the clean stack at the far atoms. The PAW files are Ga_d, H, N, O and Si_GW. VASP's warning from BRMIX comes once, as a charged cell's run starts from neutral atoms' densities, and is harmless there. Where mixing didn't settle, a run went on by direct minimisation, and any error from FEXCP is that first try's.", "known_errors": "Against measurements, this study's HSE06 values (r²SCAN's at metals) were off on average by 0.32 eV (28.4%) in 55 shifts of atoms at interfaces or defects (with the right sign in 50 of the 51 of 0.3 eV or more), 0.33 eV (12.1%) in 16 shifts between layers (with the right sign in 16 of the 16 of 0.3 eV or more) and 0.42 eV (42% of a typical shift of 1 eV) in 38 lines counted from another element's or from a metal's Fermi level. Our marks are 25% with nine right signs in ten for each of the first two groups, and 0.5 eV for the third. By those, the first misses. Without GeO₂'s values, whose miss led us to change Ge's PAW file, the first group was 0.29 eV (26.6%) off, and the first misses. 49 more measured values have no calculated one. A measured peak's assignment to a bonding is itself often inferred, and some were measured on another shell, as Ga's and Ge's 3d. Of the shifts in the first two groups, Si's 36 were 0.20 eV (10.8%) off; O's 12 were 0.50 eV (32.1%) off. As a test of the frozen core, HSE06's shifts between gas molecules were set against all-electron ΔSCF in PySCF: Si 2p was, on average over 5 shifts, 0.26 eV (12%) too large; O 1s was, on average over 15 shifts, 0.02 eV (1%) off. In r²SCAN, a cell of twice the area moved six shifts in three clean stacks by up to 0.04 eV (4% of a shift of 1 eV), and a 4 × 4 mesh of k-points by up to 0.01. A shift between two layers includes this model's interface dipole. Its error can only be judged from the band offsets, which have the functional's own error too. In our DFT code's HSE06 its barrier for holes from GaN into amorphous SiO₂, at its (0001) face, is 1.16 eV (53%) under the median of 4 laboratories' measurements, which span 1.4 eV. In our DFT code's HSE06 its barrier for holes from GaN into amorphous SiO₂, at its (000-1) face, is 1.60 eV (60%) under the median of 2 laboratories' measurements, which span 1.1 eV. Over this study's defects the size checks average 0.02, 0.03 and 0.07 eV at charges 0, ±1 and ±2 (about 9, 3 and 6% of the initial-state changes), though far-reaching forms have none. At ±3 and ±4, where few have one, the correction for the defect's images averages 0.4 eV (25%). No higher charge has one, so those are the least sure. ", "notes": ["With the defect in charge +2, the defect has rebonded, and left the site at which it was built; O221 has moved onto the site of O235; 4 bonds beyond the defect's own atoms have formed or broken, so the changes include a rearrangement of the stack."], "conventions": "A shift is positive where the binding energy is higher, and counts from a layer's mean line in the clean stack: Si 2p and O 1s from that of the amorphous SiO₂. A mean line is that of the layer's regular inner atoms, with their mean initial state and the mean screening of up to three of them. A shift's initial-state part is that of the core's Kohn–Sham level in the ground state, and its final-state part is the rest, which comes from how the hole is screened. Each binding energy is calculated as a difference from the same line in a gas, and put on an absolute scale by the measured Si 2p at 107.3 eV in SiH₄ (as given in Ozaki, arXiv:1607.05544, 2016) and O 1s at 539.9 eV in H₂O (as given in Huang, J. Chem. Theory Comput., 20, 7990, 2024). A shift uses no measured value. The valence edge of GaN is its bulk's, at the layer's middle in the clean stack, in each functional's own bands, and a crystal's includes spin–orbit coupling. Its distance from this cell's last filled level is our DFT code's, with r²SCAN's for PBEsol. A measurement from the Fermi level is higher by that level's height over the edge. An IAO charge is an atom's charge in our DFT code's intrinsic atomic orbitals, in HSE06, without the hole. Atoms keep their numbers in the clean stack. A depth counts from the plane that divides two layers, which an interface's own atoms can lie on either side of. Interface 1 is the Ga face, (0001), of GaN under SiO₂. Interface 2 is the N face, (000-1), of GaN under SiO₂. Added atoms follow the last. A change is an atom's binding energy with the defect, less its own in the clean stack. Places in Å count from the defect's centre, with z across the layers. In the model of the images the defect is three Gaussian charges of either sign, at that centre and 4 Å above and below it, which add up to its own and are fitted to the far atoms' levels. A size check is what a cell of twice the area, relaxed again, would add to a line's initial-state part, going by the potential at that atom in our DFT code's HSE06. The values don't include it.", "mean_lines_of_the_clean_stack": [{"line": "Si 2p", "layer": "amorphous SiO₂", "inner_atoms": 19, "of_which_a_hole_counts_in_the_mean": 3, "shift_eV": "the zero", "Si 2p binding energy from the valence edge of GaN, eV": {"HSE06": 100.65, "r²SCAN": 101.21, "PBEsol": 101.28}, "standard_deviation_of_their_initial_state_shifts_in_PBEsol_eV": 0.14, "slope_of_the_layer's_initial_state_shifts_along_z_in_PBEsol_eV_per_nm": 0.08, "part of the line that is screening by the other layers, in the continuum model, eV": -0.13}, {"line": "O 1s", "layer": "amorphous SiO₂", "inner_atoms": 36, "of_which_a_hole_counts_in_the_mean": 3, "shift_eV": "the zero", "O 1s binding energy from the valence edge of GaN, eV": {"HSE06": 529.62, "r²SCAN": 530.25, "PBEsol": 530.56}, "standard_deviation_of_their_initial_state_shifts_in_PBEsol_eV": 0.16, "slope_of_the_layer's_initial_state_shifts_along_z_in_PBEsol_eV_per_nm": 0.08, "part of the line that is screening by the other layers, in the continuum model, eV": -0.13}], "the_same_atoms_in_the_clean_stack": [{"atom": "Si207", "place": "5.0 Å into the amorphous SiO₂ from interface 1", "bonds_angstrom": {"O211": 1.617, "O235": 1.622, "O221": 1.624, "O254": 1.629}, "iao_charge": 1.82, "Si 2p shift, eV": {"HSE06": -0.09, "r²SCAN": -0.09, "PBEsol": -0.09}, "parts_of_PBEsol's_shift_eV": {"initial_state": -0.06, "final_state": -0.03}}, {"atom": "Si203", "place": "5.0 Å into the amorphous SiO₂ from interface 1", "bonds_angstrom": {"O223": 1.592, "O218": 1.63, "O224": 1.631, "O235": 1.633}, "iao_charge": 1.84, "Si 2p shift, eV": {"HSE06": -0.02, "r²SCAN": -0.03, "PBEsol": -0.04}, "parts_of_PBEsol's_shift_eV": {"initial_state": -0.01, "final_state": -0.03}}, {"atom": "O243", "place": "2.3 Å into the amorphous SiO₂ from interface 1", "bonds_angstrom": {"Si185": 1.627, "Si204": 1.651}, "bond_angles_degrees": [140], "iao_charge": -0.9, "O 1s shift, eV": {"HSE06": -0.42, "r²SCAN": -0.43, "PBEsol": -0.45}, "parts_of_PBEsol's_shift_eV": {"initial_state": 0.04, "final_state": -0.49}}], "with_the_defect": [{"charge": "+2", "net_spin_moment_mu_B": 0, "Fermi levels at which our DFT code's HSE06 has it lowest of the charges that stayed at the defect, in eV over the valence edge of GaN where that layer comes nearest, in a gap of 3.21 eV": [0.0, 3.21], "place": "4.4 Å into the amorphous SiO₂ from interface 1", "new_bonds_angstrom": {"O166–Si187": 1.75, "Si203–O221": 1.63, "Si207–O243": 1.76}, "broken_bonds_angstrom": {"Ga136–O153": 3.28, "Ga149–O152": 3.09, "Si187–O221": 4.62}, "atoms_with_a_hole": [{"atom": "Si207", "which": "1.8 Å from the defect's centre", "place": "4.3 Å into the amorphous SiO₂ from interface 1", "bonds_angstrom": {"O221": 1.59, "O211": 1.6, "O254": 1.622, "O243": 1.761}, "iao_charge": 1.85, "Si 2p shift, eV": {"HSE06": 1.74, "r²SCAN": 1.7, "PBEsol": 1.63}, "parts_of_PBEsol's_shift_eV": {"initial_state": 1.8, "final_state": -0.17}, "change_eV": {"HSE06": 1.83, "r²SCAN": 1.8, "PBEsol": 1.72}, "parts_of_PBEsol's_change_eV": {"initial_state": 1.86, "final_state": -0.14}}, {"atom": "Si203", "which": "1.5 Å from the defect's centre", "place": "5.1 Å into the amorphous SiO₂ from interface 1", "bonds_angstrom": {"O223": 1.596, "O218": 1.621, "O221": 1.628, "O224": 1.631}, "iao_charge": 1.86, "Si 2p shift, eV": {"HSE06": 1.1, "r²SCAN": 1.08, "PBEsol": 1.04}, "parts_of_PBEsol's_shift_eV": {"initial_state": 1.1, "final_state": -0.06}, "change_eV": {"HSE06": 1.12, "r²SCAN": 1.11, "PBEsol": 1.08}, "parts_of_PBEsol's_change_eV": {"initial_state": 1.11, "final_state": -0.03}}, {"atom": "O243", "which": "2.8 Å from the defect's centre", "place": "2.9 Å into the amorphous SiO₂ from interface 1", "bonds_angstrom": {"Si207": 1.761, "Si204": 1.788, "Si185": 1.837}, "bond_angles_degrees": [111, 116, 131], "iao_charge": -0.83, "O 1s shift, eV": {"HSE06": 2.33, "r²SCAN": 2.28, "PBEsol": 2.17}, "parts_of_PBEsol's_shift_eV": {"initial_state": 2.85, "final_state": -0.68}, "change_eV": {"HSE06": 2.76, "r²SCAN": 2.71, "PBEsol": 2.62}, "parts_of_PBEsol's_change_eV": {"initial_state": 2.81, "final_state": -0.19}}], "near_atoms_angstrom": {"O221": [-0.19, -0.01, 0.09], "Si203": [1.29, -0.23, 0.75], "Si207": [-1.76, 0.07, -0.1], "O223": [2.31, -0.21, -0.48], "O224": [1.55, 0.98, 1.81], "O218": [1.36, -1.65, 1.53], "O254": [-2.37, -1.38, -0.48], "O211": [-2.41, 0.81, 1.16], "O243": [-2.17, 1.02, -1.52], "O228": [-0.35, 3.05, -1.3], "Si185": [-1.21, 2.29, -2.44], "Si182": [-1.96, -2.98, -0.53], "O153": [-0.44, 1.28, -3.4], "O260": [-0.8, -3.19, -1.62], "Si178": [3.19, -0.39, -1.82], "O239": [-1.42, -3.29, 0.97], "O154": [2.36, -0.12, -3.16]}, "PBEsol's initial-state changes of the near atoms' lines, with no hole, eV": {"O221 1s": 1.34, "Si203 2p": 1.11, "Si207 2p": 1.86, "O223 1s": 0.9, "O224 1s": 1.05, "O218 1s": 0.93, "O254 1s": 1.11, "O211 1s": 1.35, "O243 1s": 2.81, "O228 1s": 1.07, "Si185 2p": 1.32, "Si182 2p": 0.88, "O153 1s": 0.05, "O260 1s": 0.56, "Si178 2p": 0.81, "O239 1s": 0.75, "O154 1s": 0.69}}, {"charge": "0", "net_spin_moment_mu_B": 0, "Fermi levels at which our DFT code's HSE06 has it lowest of the charges that stayed at the defect, in eV over the valence edge of GaN where that layer comes nearest, in a gap of 3.21 eV": "none", "place": "4.4 Å into the amorphous SiO₂ from interface 1", "new_bonds_angstrom": {"Si203–Si207": 2.43}, "atoms_with_a_hole": [{"atom": "Si207", "which": "1.4 Å from the defect's centre", "place": "5.1 Å into the amorphous SiO₂ from interface 1", "bonds_angstrom": {"O211": 1.638, "O221": 1.639, "O254": 1.648, "Si203": 2.425}, "iao_charge": 1.37, "Si 2p shift, eV": {"HSE06": -0.76, "r²SCAN": -0.82, "PBEsol": -0.72}, "parts_of_PBEsol's_shift_eV": {"initial_state": -0.21, "final_state": -0.51}, "change_eV": {"HSE06": -0.67, "r²SCAN": -0.72, "PBEsol": -0.63}, "parts_of_PBEsol's_change_eV": {"initial_state": -0.16, "final_state": -0.47}, "size_check_eV": -0.04}, {"atom": "Si203", "which": "1.4 Å from the defect's centre", "place": "5.1 Å into the amorphous SiO₂ from interface 1", "bonds_angstrom": {"O223": 1.608, "O224": 1.646, "O218": 1.647, "Si207": 2.425}, "iao_charge": 1.41, "Si 2p shift, eV": {"HSE06": -0.69, "r²SCAN": -0.74, "PBEsol": -0.66}, "parts_of_PBEsol's_shift_eV": {"initial_state": -0.15, "final_state": -0.51}, "change_eV": {"HSE06": -0.67, "r²SCAN": -0.72, "PBEsol": -0.62}, "parts_of_PBEsol's_change_eV": {"initial_state": -0.13, "final_state": -0.49}, "size_check_eV": -0.05}, {"atom": "O243", "which": "3.2 Å from the defect's centre", "place": "2.3 Å into the amorphous SiO₂ from interface 1", "bonds_angstrom": {"Si185": 1.627, "Si204": 1.653}, "bond_angles_degrees": [140], "iao_charge": -0.91, "O 1s shift, eV": {"HSE06": -0.42, "r²SCAN": -0.43, "PBEsol": -0.46}, "parts_of_PBEsol's_shift_eV": {"initial_state": 0.06, "final_state": -0.52}, "change_eV": {"HSE06": 0.01, "r²SCAN": 0.0, "PBEsol": 0.0}, "parts_of_PBEsol's_change_eV": {"initial_state": 0.02, "final_state": -0.02}, "size_check_eV": 0.03}], "near_atoms_angstrom": {"Si207": [-1.17, -0.22, 0.65], "Si203": [1.26, -0.3, 0.65], "O223": [2.18, -0.2, -0.66], "O254": [-2.07, -1.3, -0.21], "O211": [-2.09, 1.13, 0.81], "O221": [-0.99, -0.67, 2.22], "O224": [1.75, 0.92, 1.65], "O218": [1.53, -1.74, 1.4], "O243": [-2.02, 1.27, -2.12], "Si182": [-1.9, -2.91, -0.41], "O260": [-0.8, -3.08, -1.57], "O228": [-0.35, 3.27, -1.41], "Si187": [-1.0, 0.26, 3.55], "Si178": [3.24, -0.35, -1.87], "O239": [-1.36, -3.41, 1.02], "Si185": [-1.13, 2.54, -2.62], "Si193": [1.75, 1.47, 3.18]}, "PBEsol's initial-state changes of the near atoms' lines, with no hole, eV": {"Si207 2p": -0.16, "Si203 2p": -0.13, "O223 1s": 0.1, "O254 1s": -0.01, "O211 1s": -0.04, "O221 1s": 0.0, "O224 1s": 0.01, "O218 1s": -0.04, "O243 1s": 0.02, "Si182 2p": 0.05, "O260 1s": 0.01, "O228 1s": 0.03, "Si187 2p": -0.03, "Si178 2p": 0.07, "O239 1s": 0.0, "Si185 2p": 0.0, "Si193 2p": -0.01}}], "agreement_of_the_functionals_on_the_changes": {"margin": 0.1, "all methods": {"on_each_atom's_sign": {"agree": 5, "disagree": 0, "too_close_to_tell": 1}, "on_each_pair's_order": {"agree": 14, "disagree": 0, "too_close_to_tell": 1}}, "r²SCAN against HSE06": {"on_each_atom's_sign": {"agree": 5, "disagree": 0, "too_close_to_tell": 1}, "on_each_pair's_order": {"agree": 14, "disagree": 0, "too_close_to_tell": 1}, "mean_difference": -0.0333, "mean_absolute_difference_as_percent_of_the_mean_size": 2.8, "mean_absolute_difference_in_changes_between_atoms_as_percent_of_their_mean_size": 1.3}, "PBEsol against HSE06": {"on_each_atom's_sign": {"agree": 5, "disagree": 0, "too_close_to_tell": 1}, "on_each_pair's_order": {"agree": 14, "disagree": 0, "too_close_to_tell": 1}, "mean_difference": -0.035, "mean_absolute_difference_as_percent_of_the_mean_size": 5.5, "mean_absolute_difference_in_changes_between_atoms_as_percent_of_their_mean_size": 5.6}}, "median minutes for one hole on 32 CPUs, with each functional starting from the last one's orbitals": {"PBEsol": 5.9, "r²SCAN": 6.1, "HSE06": 50.0}, "run_times": ["single points of the ground state in VASP, in PBEsol, then r²SCAN, then HSE06, 3 runs (265 to 266 atoms): 4,218 to 5,065 s each on 32 vCPUs (AMD EPYC, Intel Xeon).", "single points with a core hole in VASP, in PBEsol, then r²SCAN, then HSE06, 15 runs (265 to 266 atoms): 2,601 to 5,579 s each on 32 vCPUs (AMD EPYC, Intel Xeon)."]}